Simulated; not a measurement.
{"formula": "Rb2NaRhF6", "space_group": "Fm-3m", "property": "Seebeck coefficient against doping and temperature", "of": {"carriers": "electrons"}, "method": {"name": "Boltzmann equation at a constant relaxation time, on HSE06's bands with spin–orbit coupling, as our own script fitted them to its levels and r²SCAN's", "program": "The DFT code and BoltzTraP2 26.3.1", "known_error": "In our only tests with gaps over 1 eV in r²SCAN, on three oxides and TiCoSb, whose gaps reach 2.2 eV, it fell short of all 14 measured coefficients, typically by a third."}, "notes": ["BoltzTraP2 interpolated the bands from 30 k-points that symmetry leaves distinct, and misses further points near the edges by about 1 meV.", "Each mass is that of one parabolic band with as many electrons and the same conductivity or Seebeck coefficient.", "While one sign of carrier conducts, the coefficient depends on how the relaxation time changes with energy, and not on its length. The second set of values has scattering in proportion to the density of states, which in doped crystals missed measurements by more, nearly always falling short, and sometimes had the wrong sign.", "Doping only moves the Fermi level in the static crystal's bands, which is crude at 10²¹ per cm³. Phonon drag and polarons are left out, and whether the crystal can be so doped or so heated isn't calculated.", "The remaining notes are on the crystal's structure and ground state.", "In our tests on compounds of Rh, Ir, Pd, Pt or Au with oxygen or a halogen, the gap in r²SCAN was typically 30 to 50% narrower than HSE06's, which may itself be too wide."], "caution": "Some of these results are doubtful; see the notes after them.", "values": {"net_doping_per_cm3": [1e+18, 1e+19, 1e+20, 1e+21], "seebeck_coefficient_microvolt_per_K": {"300 K": [-677, -478, -284, -112], "600 K": [-757, -558, -361, -169], "900 K": [-791, -593, -394, -197]}, "seebeck_coefficient_with_scattering_by_density_of_states_microvolt_per_K": {"300 K": [-614, -417, -224, -62], "600 K": [-706, -508, -311, -127], "900 K": [-754, -555, -357, -164]}, "conductivity_over_relaxation_time_1e18_per_ohm_m_s": {"300 K": [0.012, 0.12, 1.2, 10], "600 K": [0.0092, 0.092, 0.91, 8.1], "900 K": [0.0069, 0.069, 0.69, 6.2]}, "fermi_level_above_the_conduction_band_bottom_eV": {"300 K": [-0.14, -0.08, -0.02, 0.07], "600 K": [-0.34, -0.22, -0.1, 0.03], "900 K": [-0.57, -0.39, -0.21, -0.02]}, "conductivity_mass_in_electron_masses": {"300 K": [2.3, 2.3, 2.3, 2.7], "600 K": [3.1, 3.1, 3.1, 3.5], "900 K": [4.1, 4.1, 4.1, 4.5]}, "seebeck_mass_in_electron_masses": {"300 K": [4.1, 4.1, 4.1, 4.2], "600 K": [3.8, 3.8, 3.8, 3.6], "900 K": [3.3, 3.3, 3.3, 3.1]}, "highest_power_factor_over_relaxation_time_1e10_W_per_m_K2_s": {"300 K": 14, "600 K": 23, "900 K": 24}, "doping_at_that_power_factor_per_cm3": {"300 K": 5e+20, "600 K": 9e+20, "900 K": 1e+21}, "seebeck_coefficient_at_that_power_factor_microvolt_per_K": {"300 K": -156, "600 K": -181, "900 K": -197}, "gap_of_these_bands_eV": 4.39}, "structure": {"cell": {"a": 8.467}, "sites": [["Rb", "8c", 0.25, 0.25, 0.25], ["Na", "4a", 0, 0, 0], ["Rh", "4b", 0.5, 0.5, 0.5], ["F", "24e", 0.2653, 0, 0]], "relaxed_in": "r²SCAN", "starting_structure": "a measured one from the Crystallography Open Database"}, "ground_state": {"method": "r²SCAN", "program": "dft", "energy_above_hull_meV_per_atom": 0, "magnetic_order": "none"}, "notes_on_the_results": {"notes": ["The bands are r²SCAN's, corrected by a fit to HSE06's own levels at 33 k-points. Near the edges the fit misses a point that is left out of it by about 1 meV, on average.", "The bands have a gap of 4.39 eV, against a gap of 2.50 eV in r²SCAN with spin–orbit coupling.", "Within 0.3 eV of their bottom, the conduction bands have minima at X (3 valleys). Valleys with a barrier of under 15 meV between them count as one.", "The highest power factor is sought among the dopings of 10¹⁷ to 10²¹ per cm³ that give the coefficient the carriers' own sign, and leave the Fermi level within 0.5 eV of the gap. At 900 K it is still rising at one of those limits."]}, "run_times": {"this_property": ["r²SCAN+SOC single point with band energies, 2 runs (10 atoms, 4×4×4 k-mesh): 5 s (bands at 20 k-points) and 8 s (bands at 34 k-points) on 16 vCPUs.", "r²SCAN+SOC single point with band energies (10 atoms, 4×4×4 k-mesh, bands at 4 k-points): 13 s on 4 vCPUs (Intel Xeon).", "Gaussian-process model of a hybrid's correction to the bands, 3 runs: 1 s each on 4 vCPUs (AMD EPYC), summing to 3 s.", "HSE06+SOC single point with band energies, 2 runs (10 atoms, 3×3×3 k-mesh, light settings): 40 s (bands at 4 k-points) and 1.7 min (bands at 25 k-points) on 16 vCPUs (Intel Xeon).", "BoltzTraP2, band interpolation and Boltzmann transport (10 atoms, 5 bands, 30 irreducible k-points): 4 s on 4 vCPUs (AMD EPYC).", "BoltzTraP2, band interpolation and search for valleys (10 atoms, 5 bands, 30 irreducible k-points): 3 s on 4 vCPUs (AMD EPYC).", "Together these used 43 vCPU-minutes."]}}